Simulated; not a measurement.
{"compound": "Ti(C8H11)2Cl2", "formula": "C16H22Cl2Ti", "g_per_mol": 333.1, "ligands_with_charges_guessed_from_their_bond_lengths": {"C8H11": "Cc1c[c-](C)cc1C, bound by 5 C", "Cl": "[Cl-], bound by 1 Cl"}, "crystal": "The start is a measured structure (at 298 K, Howie et al., 2001, doi:10.1107/S1600536801005372; COD 2200356). As it's used here, it's in C2/c and is made of molecules, with 2 C16H22Cl2Ti in a primitive cell.", "method": "Plane-wave PAW DFT in VASP 6.6.1, at 520 eV, without spin–orbit coupling. rev-vdW-DF2 relaxed the crystal, with its cell and in its starting symmetry unless a mode at Γ proved clearly unstable, and the free molecule. r²SCAN-D4, r²SCAN+rVV10 and, in all but the dearest crystals, PBE0-D4 are single points on those structures. The compound is taken to stay this crystal and to evaporate whole: melting, other crystal forms, the loss of a ligand and decomposition weren't calculated, so a value doesn't show that it can be sublimed. Each molecule is in a cube that keeps it over 9 Å from its images, with a dipole correction. The crystal's k-mesh is 3×2×2 for its energies, in a primitive cell of 6.6×9.0×14.0 Å. PBE0's exact exchange is cut off at 7 Å in both phases. No larger or smaller molecule was tried in the vapour. Its vibrations weren't calculated, so it has no vapour pressure, and the crystal's stability is untested.", "known_errors": ["In a check against measurements, rev-vdW-DF2 met our marks for enthalpies and temperatures, but missed our mark for changes between like compounds. They're mostly halides, carbonyls, cyclopentadienyls and β-diketonates, with no amide or alkoxide. Some vibrations, single points and gases' shapes were redone after its first scores.", "On 69 measured crystals the enthalpy's mean error was 13% in rev-vdW-DF2, 13% in r²SCAN-D4, 19% in r²SCAN+rVV10 and 11% in PBE0-D4, with biases of +8%, +3%, +17% and +3%. Part of that is the measurements', as two of one compound differ by 13% on average, in the 39 that have several. In rev-vdW-DF2 the change between 92 like pairs was off by 14 kJ/mol (81% of its mean size), with the right sign in 40 of the 53 changes of 10 kJ/mol or more.", "On 29, the kelvins at which a measured pressure is reached were off by 8%, 12%, 8% and 12%, in that order of methods, and the pressures by a mean 1.0, 1.6, 1.0 and 1.7 powers of ten. For the 16 metal-organics, hypothetical packings included, log10 of the calculated pressure over the measured one averaged +1.2, +1.9, +0.1 and +2.4, and 9 M(acac)3's entropies of sublimation were 12 to 20% too high, which r²SCAN+rVV10's high enthalpies offset.", "Hypothetical packings were off by 24% in 25 enthalpies and 15% in 6 temperatures, in rev-vdW-DF2. The worst temperature, ZrBr4's, was off by -44%.", "A second DFT program, our DFT code, repeated 44 early crystals' static energies on the same structures. It differed by a mean 1.5% in r²SCAN+rVV10, but was always lower in rev-vdW-DF2: by 4 to 7% for compounds with carbon, and by up to 18% for halides.", "In small crystals, 680 eV (six tested) or finer grids (five) moved the static energies by 0.6% at most. Another 3 Å on the least vacuum and the mesh's least repeat (eleven) moved them by up to 0.3%, or 2% in SbI3. A larger cell for the vibrations moved six crystals' entropies by up to 1.6%, and their lowest optical modes by up to 7%, but in 39 whose first cell had forces of over 0.04 eV/Å it moved the entropy by up to 6%, and in 17 of those a low mode by 10 to 58%. ", "For a random 30 early molecules of over 35 atoms, a longer search of the gas's shapes, from another seed, gained at most 0.6 kJ/mol (0.3% of the static energy). "], "spin": {"net_unpaired_electrons": "0", "about": "The lowest that was found in r²SCAN, for the molecule in its starting shape. It's held in both phases, with the crystal's molecules parallel.", "others_in_kJ_per_mol_above_it": {"2": 210}}, "sublimation": [{"change": "Ti(C8H11)2Cl2, crystal → Ti(C8H11)2Cl2, gas", "static_energy_kJ_per_mol": {"rev-vdW-DF2": 139.5, "r²SCAN-D4": 121.8, "r²SCAN+rVV10": 144.3, "PBE0-D4": 117.1, "range": "27.2 kJ/mol, 21% of their mean size"}, "enthalpy_at_298_K_kJ_per_mol_guessed_as_2RT_less": {"rev-vdW-DF2": 134.6, "r²SCAN-D4": 116.8, "r²SCAN+rVV10": 139.4, "PBE0-D4": 112.1, "range": "27.3 kJ/mol, 22% of their mean size"}}], "parts_of_the_first_static_energy_kJ_per_mol": {"parting_the_rigid_molecules_in_rev-vdW-DF2": 153.6, "their_relaxing_in_the_gas_in_rev-vdW-DF2": -14.1, "the_D4_term_of_r²SCAN-D4": 72.4, "the_D4_term_of_PBE0-D4": 119.6}, "in_rev-vdW-DF2": {"mean_bonds_Å": {"measured": {"Ti–Cl": 2.36, "Ti–C": 2.42}, "relaxed_crystal": {"Ti–Cl": 2.36, "Ti–C": 2.426}, "gas": {"Ti–Cl": 2.333, "Ti–C": 2.427}}, "crystal": {"density_g_per_cm3": 1.489, "short_contacts_between_molecules_Å": {"C···H": 2.57, "Cl···H": 2.68, "C···C": 3.45}, "space_group": "C2/c", "hall_symbol": "-C 2yc", "cell_Å_and_degrees": [16.71, 6.56, 15.491, 90.0, 118.951, 90.0], "fractional_sites": "Ti 0.0000 0.3239 0.7500; Cl 0.1198 0.0848 0.8258; C 0.8062 0.5452 0.7370; C 0.0896 0.1725 0.0027; C 0.1560 0.5928 0.9607; C 0.9357 0.3065 0.8610; C 0.9820 0.6145 0.8320; C 0.9040 0.4887 0.8038; C 0.0311 0.3201 0.9240; C 0.0610 0.5106 0.9044; H 0.7702 0.5650 0.7804; H 0.7695 0.4256 0.6818; H 0.8011 0.6896 0.6985; H 0.0845 0.2041 0.0700; H 0.1619 0.1868 0.0217; H 0.0683 0.0138 0.9803; H 0.1633 0.7350 0.9278; H 0.2077 0.4827 0.9654; H 0.1721 0.6265 0.0374; H 0.8931 0.1768 0.8563; H 0.9808 0.7686 0.8053"}, "gas": {"Ti(C8H11)2Cl2": {"search": "The learned potential OrbMol-v2 relaxed 24 shaken starts, with any groups turned, and no other isomer tried. DFT relaxed the shape that it has in the crystal's start, and the potential's lowest. The second ended lower, by 3.6 kJ/mol. One ring was then turned halfway to its next atom and it was relaxed again, which gained under 0.3 kJ/mol, if anything.", "ligand_atoms_at_bonding_distance": "Ti has 10 C and 2 Cl", "dipole_D": 4.64, "structure_Å": "Ti -0.061 0.017 -0.136; Cl 0.812 0.830 -2.141; Cl -2.199 -0.452 -0.945; C -0.716 -2.310 2.310; C 2.393 1.854 1.422; C 1.104 -2.402 -2.489; C 3.298 -0.986 -0.672; C -2.359 2.743 -0.303; C -2.610 0.799 2.202; C -0.131 -2.405 -0.213; C 1.427 -1.384 1.100; C 0.148 2.401 0.249; C -0.015 1.000 2.040; C 0.132 -1.985 1.119; C 0.918 1.699 1.216; C 0.959 -2.064 -1.043; C 1.941 -1.420 -0.220; C -1.224 2.137 0.452; C -1.330 1.254 1.578; H -0.535 -3.351 2.628; H -1.787 -2.219 2.076; H -0.491 -1.666 3.171; H 2.601 2.789 1.969; H 2.928 1.908 0.462; H 2.821 1.031 2.012; H 1.606 -1.596 -3.042; H 0.122 -2.575 -2.953; H 1.704 -3.321 -2.606; H 3.829 -0.433 0.115; H 3.239 -0.351 -1.569; H 3.908 -1.869 -0.930; H -2.763 3.609 0.251; H -3.176 2.023 -0.450; H -2.030 3.095 -1.292; H -2.433 0.053 2.989; H -3.291 0.365 1.454; H -3.128 1.656 2.665; H -1.044 -2.891 -0.547; H 1.957 -0.995 1.967; H 0.554 3.025 -0.542; H 0.236 0.398 2.911"}}}, "run_times": ["r²SCAN single point on a molecule, to choose its spin, in VASP, 2 runs (41 atoms): 68 to 99 s each on 16 vCPUs (AMD EPYC).", "rev-vdW-DF2 relaxation of a crystal and its cell in VASP (82 atoms): 2,291 s on 16 vCPUs (Intel Xeon).", "single points on a crystal, up to r²SCAN+rVV10, in VASP (82 atoms): 623 s on 16 vCPUs (AMD EPYC).", "single points on a crystal, up to PBE0, in VASP (82 atoms): 6,115 s on 16 vCPUs (Intel Xeon).", "rev-vdW-DF2 single point on a molecule in its crystal's shape, in VASP (41 atoms): 127 s on 16 vCPUs (AMD EPYC).", "a search of a molecule's shapes, with the learned potential OrbMol-v2 (41 atoms): 168 s on 8 vCPUs (AMD EPYC).", "rev-vdW-DF2 relaxation of a molecule in VASP, 3 runs (41 atoms): 1,031 to 1,729 s each on 16 vCPUs (AMD EPYC).", "single points on a molecule, up to r²SCAN+rVV10, in VASP (41 atoms): 488 s on 16 vCPUs (AMD EPYC).", "single points on a molecule, up to PBE0, in VASP (41 atoms): 658 s on 16 vCPUs (AMD EPYC)."]}